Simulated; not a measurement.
{"formula": "NaTmS2", "space_group": "R-3m", "property": "Seebeck coefficient against doping and temperature", "of": {"carriers": "electrons"}, "method": {"name": "Boltzmann equation at a constant relaxation time, on r²SCAN's bands with spin–orbit coupling", "program": "VASP 6.6.1 and BoltzTraP2 26.3.1", "known_error": "In our only tests with gaps over 1 eV in r²SCAN, on three oxides and TiCoSb, whose gaps reach 2.2 eV, it fell short of all 14 measured coefficients, typically by a third."}, "notes": ["The bands are VASP's, with its own PAW files, since our DFT code can't give spin–orbit coupling with the PAW files that we made to hold 4f in the core. So their gap without the coupling can differ from the ground state's.", "BoltzTraP2 interpolated the bands from 242 k-points that symmetry leaves distinct, and misses further points near the edges by about 1 meV.", "Each mass is that of one parabolic band with as many electrons and the same conductivity or Seebeck coefficient.", "The values without an axis are for grains of all orientations side by side.", "While one sign of carrier conducts, the coefficient depends on how the relaxation time changes with energy, and not on its length. The second set of values has scattering in proportion to the density of states, which in doped crystals missed measurements by more, nearly always falling short, and sometimes had the wrong sign.", "The highest power factor is sought among the dopings of 10¹⁷ to 10²¹ per cm³ that give the coefficient the carriers' own sign, and leave the Fermi level within 0.5 eV of the gap.", "Doping only moves the Fermi level in the static crystal's bands, which is crude at 10²¹ per cm³. Phonon drag and polarons are left out, and whether the crystal can be so doped or so heated isn't calculated.", "The remaining notes are on the crystal's structure and ground state.", "Tm is calculated as trivalent, with its 4f electrons held in the core, so their moment and levels are left out. Its PAW file is pslibrary's, regenerated with an added f projector that was set by agreement with VASP.", "Tm's empty 4f level may really lie below the conduction band, and narrow the gap.", "The gap in r²SCAN is usually too narrow, unless a real 4f level lies inside it."], "caution": "The crystal's structure or ground state is in some doubt; see the notes after the results.", "values": {"net_doping_per_cm3": [1e+18, 1e+19, 1e+20, 1e+21], "seebeck_coefficient_microvolt_per_K": {"300 K": [-535, -339, -156, -43], "600 K": [-626, -429, -236, -84], "900 K": [-681, -483, -288, -120]}, "seebeck_coefficient_with_scattering_by_density_of_states_microvolt_per_K": {"300 K": [-484, -290, -117, -22], "600 K": [-576, -378, -189, -47], "900 K": [-627, -429, -236, -73]}, "seebeck_coefficient_by_axis_microvolt_per_K": {"a": {"300 K": [-536, -339, -157, -44], "600 K": [-628, -431, -238, -87], "900 K": [-685, -487, -292, -125]}, "c": {"300 K": [-533, -336, -153, -38], "600 K": [-620, -422, -230, -72], "900 K": [-668, -470, -274, -98]}}, "conductivity_over_relaxation_time_1e18_per_ohm_m_s": {"300 K": [0.052, 0.52, 5.2, 46], "600 K": [0.05, 0.5, 5.0, 46], "900 K": [0.048, 0.48, 4.8, 44]}, "conductivity_over_relaxation_time_by_axis_1e18_per_ohm_m_s": {"a": {"300 K": [0.059, 0.59, 5.9, 54], "600 K": [0.058, 0.58, 5.7, 54], "900 K": [0.056, 0.56, 5.6, 53]}, "c": {"300 K": [0.039, 0.39, 3.8, 31], "600 K": [0.036, 0.36, 3.5, 29], "900 K": [0.033, 0.33, 3.2, 27]}}, "fermi_level_above_the_conduction_band_bottom_eV": {"300 K": [-0.1, -0.04, 0.04, 0.24], "600 K": [-0.25, -0.13, 0.0, 0.23], "900 K": [-0.42, -0.24, -0.05, 0.21]}, "conductivity_mass_in_electron_masses": {"300 K": [0.54, 0.54, 0.55, 0.61], "600 K": [0.56, 0.56, 0.57, 0.62], "900 K": [0.58, 0.58, 0.59, 0.64]}, "seebeck_mass_in_electron_masses": {"300 K": [1.4, 1.4, 1.4, 1.4], "600 K": [1.4, 1.4, 1.4, 1.5], "900 K": [1.4, 1.4, 1.4, 1.5]}, "highest_power_factor_over_relaxation_time_1e10_W_per_m_K2_s": {"300 K": 13, "600 K": 35, "900 K": 64}, "doping_at_that_power_factor_per_cm3": {"300 K": 1e+20, "600 K": 4e+20, "900 K": 8e+20}, "seebeck_coefficient_at_that_power_factor_microvolt_per_K": {"300 K": -133, "600 K": -132, "900 K": -133}, "gap_of_these_bands_eV": 2.68}, "structure": {"cell": {"a": 3.912, "c": 19.817}, "sites": [["Na", "3a", 0, 0, 0], ["Tm", "3b", 0, 0, 0.5], ["S", "6c", 0, 0, 0.2418]], "relaxed_in": "r²SCAN", "starting_structure": "a measured one from the Crystallography Open Database"}, "ground_state": {"method": "r²SCAN", "program": "our DFT code", "energy_above_hull_meV_per_atom": 0, "magnetic_order_without_4f_moments": "none"}, "notes_on_the_results": {"notes": ["The bands have a gap of 2.68 eV, against a gap of 2.75 eV without spin–orbit coupling. The 4f electrons of Tm are held in the core. That leaves out their moments, which would scatter the carriers, and their levels, which may lie in the gap and trap them.", "Within 0.3 eV of their bottom, the conduction bands have minima at the zone-boundary point k = (0, 0.5, 1) (3 valleys). Here k is in the reciprocal axes of the conventional cell. Valleys with a barrier of under 15 meV between them count as one.", "The remaining notes are on the crystal's structure and ground state.", "Learned potentials relaxed some other structures of this formula and put them higher, and DFT didn't calculate them, so one may still be lower."]}, "run_times": {"this_property": ["VASP, r²SCAN single point, 2 runs (4 atoms): 28 s (64 k-points, light settings) and 70 s (256 k-points) on 4 vCPUs (AMD EPYC).", "VASP, r²SCAN single point with band energies (4 atoms, 108 k-points, bands at 96 k-points): 2.1 min on 4 vCPUs (AMD EPYC).", "VASP, r²SCAN+SOC single point with band energies, 3 runs (4 atoms, 108 k-points): from 3.5 min (bands at 58 k-points) to 6.3 min (bands at 149 k-points) on 16 vCPUs (AMD EPYC), summing to 15 min.", "BoltzTraP2, band interpolation and Boltzmann transport (4 atoms, 4 bands, 242 irreducible k-points): 6 s on 4 vCPUs (Intel Xeon).", "BoltzTraP2, band interpolation and search for valleys (4 atoms, 4 bands, 242 irreducible k-points): 4 s on 4 vCPUs (Intel Xeon).", "Together these used 4.2 vCPU-hours."]}}